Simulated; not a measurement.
{"material": "PdCd", "space_group": "P4/mmm (123)", "method": "Plane-wave PAW DFT in our DFT code, on a perfect, fully ordered crystal, which may really be disordered, or stable only at another pressure or temperature. The main method, r²SCAN, relaxed it at 0 K within its space group, and searched its primitive cell for a lower electronic or magnetic state. Its Fermi surface is in r²SCAN, PBEsol, LAK (the meta-GGA of Lebeda, Aschebrock and Kümmel), HSE06 and r²SCAN with spin–orbit coupling, all from that structure and any moments, with no further search. Spin–orbit coupling is left out unless it's named. The interpolated bands were cut into sheets at a row of energies, for a thermal mean at 295 K, and Chambers's formula was summed over the electrons' semiclassical orbits on them, without magnetic breakdown. Except in any section on phonons, the scattering isn't calculated. Every state is assumed to have either the same mean free path λ or the same relaxation time, whose size then cancels from the weak-field Hall coefficient.", "definitions": "The Hall tensor R is that of E = (R B) × J, and is negative for electrons. Its mean is a third of its trace. The Hall density is 1/|eR|, from that mean, and counts the carriers only for a single round pocket. ρλ is the resistivity times an equal path, and its mean is that of the mean conductivity. The Hall mobility is the size of the mean R over the mean resistivity, so in an anisotropic metal it mixes directions. It's left out where the anisotropy is extreme, or puts it above the mobility for every choice of axes. The ballistic conductance is per area of the named plane. x lies along a, y in the plane of a and b, and z at right angles to both.", "tests": "Our tests, as shares of a Hall tensor's largest component (or of 0.5e-10 m³/C, if that is more), for assumed scattering: in the main method, finer meshes and sheets moved about 4,000 metals' tensors at 0 K by a median 0.3%, about one in 100 by over 10%, and the worst by 56%. Our own sum over the triangles stands in for the orbits where the usual sheets failed, where ρλ differs over tenfold between directions, or where the tensors at 0 and 295 K lie very far apart. In PBEsol, VASP with BoltzTraP2 repeated 131 cells of up to 8 atoms within a median 2.5% for equal paths and 5% for equal times, though a tenth were over about 20% off, and the worst 73%. The finer settings moved the mean transverse magnetoresistance at 100 T nm by a median 0.3% of itself and up to 20%, where it's over 0.001%. HSE06's k-mesh is twice as coarse as the others', and neither it nor the phonons' meshes were tested.", "lab_check": "Our Hall coefficients missed their lab check, which was fixed beforehand for equal paths. In 15 nonmagnetic compounds at room temperature, two of them silicides and none an aluminide, the main method's differed from the measured ones by a median 59%, with one sign wrong, and 5 of 14 elements' signs were wrong too. For equal times the compounds' differed by 57%, with no sign wrong. With the phonons' own scattering they differed by 39%, with no sign wrong, in the 14 that gave a value. Most of the measurements are of films or were read off figures, and three doubtful ones were left out. Other studies of three of our worst misses, which we looked for only afterwards, differ from those used by up to tenfold and lie nearer to ours, so these figures may overstate our errors up to twofold.", "series": ["Crystals in P4/mmm with 1 Pd and 1 X in the primitive cell: Hall coefficients"], "doubts": ["Some of these results are doubtful; see the notes after them."], "with_the_phonons'_scattering": {"method": "The linearised Boltzmann equation was solved at 295 K, at each functional's own 0 K lattice and without spin–orbit coupling, with harmonic phonons and their couplings from density-functional perturbation theory. It leaves out thermal expansion, anharmonicity, defects and all other scattering. The mean free path is ρλ over the resistivity, averaged over three axes.", "by_method": {"r²SCAN": {"Hall_coefficient_1e-10_m3_C": {"field along a": -0.372, "field along c": 0.714, "mean": -0.01}, "resistivity_uohm_cm": {"along a": 4.31, "along c": 2.21, "mean": 3.28}, "mean_free_path_nm": 35.4, "cell_lengths_A": [3.037, 3.037, 3.668]}, "PBEsol": {"Hall_coefficient_1e-10_m3_C": {"field along a": -0.313, "field along c": 0.937, "mean": 0.104}, "resistivity_uohm_cm": {"along a": 4.13, "along c": 2.08, "mean": 3.1}, "mean_free_path_nm": 37.1, "Hall_mobility_cm2_V_s": 3.3, "cell_lengths_A": [2.998, 2.998, 3.665]}, "RPBE": {"Hall_coefficient_1e-10_m3_C": {"field along a": -0.522, "field along c": 0.623, "mean": -0.14}, "resistivity_uohm_cm": {"along a": 5.01, "along c": 2.51, "mean": 3.76}, "mean_free_path_nm": 32.1, "Hall_mobility_cm2_V_s": 3.7, "cell_lengths_A": [3.101, 3.101, 3.761]}}, "the_resistivity's_lab_check": "This method missed its lab check. At room temperature the main method differed from the measured phonon-limited resistivities of 10 compounds by a factor of 1.6 on average (7 too low). Studies of one compound can differ by 70%. It differed from 16 less certain values, most of which include defects' resistance, by a factor of 1.9 on average (15 too low).", "notes_on_the_results": {"doubts": ["With the phonons' scattering, the methods disagree on the mean Hall coefficient's sign."]}}, "Hall_coefficient_at_295_K_for_assumed_scattering_1e-10_m3_C": {"r²SCAN": {"equal_mean_free_paths": {"field along a": -0.44, "field along c": 0.817, "mean": -0.021}, "equal_relaxation_times": {"field along a": -0.412, "field along c": 0.911, "mean": 0.029}}, "PBEsol": {"equal_mean_free_paths": {"field along a": -0.339, "field along c": 0.848, "mean": 0.057}, "equal_relaxation_times": {"field along a": -0.33, "field along c": 1.04, "mean": 0.126}}, "LAK": {"equal_mean_free_paths": {"field along a": -0.531, "field along c": 0.563, "mean": -0.166}, "equal_relaxation_times": {"field along a": -0.506, "field along c": 0.783, "mean": -0.076}}, "HSE06": {"equal_mean_free_paths": {"field along a": -0.533, "field along c": 1.09, "mean": 0.008}, "equal_relaxation_times": {"field along a": -0.493, "field along c": 0.969, "mean": -0.006}}, "r²SCAN with spin–orbit coupling": {"equal_mean_free_paths": {"field along a": -0.393, "field along c": 0.816, "mean": 0.01}, "equal_relaxation_times": {"field along a": -0.381, "field along c": 0.946, "mean": 0.061}}}, "its_mean_for_equal_paths": {"sign": "The methods disagree on its sign.", "range_across_methods_1e-10_m3_C": 0.223, "as_percent_of_their_mean_size": 430.0}, "by_band_in_r²SCAN_for_equal_paths": {"about": "The bands near the Fermi level, upwards in energy, but for those with next to no part. Two that a screw axis sticks together on a face of the zone count as one.", "bands": [{"percent_of_the_conductivity": 46.8, "part_of_the_mean_Hall_coefficient_1e-10_m3_C": 1.34}, {"percent_of_the_conductivity": 53.2, "part_of_the_mean_Hall_coefficient_1e-10_m3_C": -1.36}]}, "magnetoresistance": {"about": "The rise of the resistivity in a field, in % and to no finer than 0.001, for equal paths. It depends only on the field times the path. A mean is over fields and currents along x, y and z. These values have no lab check.", "transverse_mean": {"r²SCAN": {"100 T nm": 0.84, "1000 T nm": 22.0}, "PBEsol": {"100 T nm": 0.83, "1000 T nm": 21.0}, "LAK": {"100 T nm": 0.86, "1000 T nm": 22.0}, "HSE06": {"100 T nm": 0.8, "1000 T nm": 21.0}, "r²SCAN with spin–orbit coupling": {"100 T nm": 0.8, "1000 T nm": 21.0}}, "longitudinal_mean": {"r²SCAN": {"100 T nm": 0.14, "1000 T nm": 3.0}, "PBEsol": {"100 T nm": 0.14, "1000 T nm": 3.0}, "LAK": {"100 T nm": 0.14, "1000 T nm": 3.2}, "HSE06": {"100 T nm": 0.13, "1000 T nm": 3.0}, "r²SCAN with spin–orbit coupling": {"100 T nm": 0.13, "1000 T nm": 3.0}}, "in_r²SCAN_at_100_T_nm": {"field along x": {"current along x": 0.14, "current along y": 0.78, "current along z": 0.83}, "field along y": {"current along x": 0.78, "current along y": 0.14, "current along z": 0.83}, "field along z": {"current along x": 0.92, "current along y": 0.92, "current along z": 0.13}}}, "Fermi_surface": {"r²SCAN": {"rho_lambda_1e-16_ohm_m2": {"along a": 14.6, "along c": 8.53, "mean": 11.8}, "mean_speed_1e5_m_s": 12.4, "ballistic_conductance_1e15_S_m2": {"(001)": 0.814, "(100)": 0.607, "(110)": 0.518, "(101)": 0.635, "(111)": 0.613}}, "PBEsol": {"rho_lambda_1e-16_ohm_m2": {"along a": 15.0, "along c": 8.44, "mean": 11.9}, "mean_speed_1e5_m_s": 11.7, "ballistic_conductance_1e15_S_m2": {"(001)": 0.819, "(100)": 0.598, "(110)": 0.511, "(101)": 0.629, "(111)": 0.606}}, "LAK": {"rho_lambda_1e-16_ohm_m2": {"along a": 14.1, "along c": 8.64, "mean": 11.7}, "mean_speed_1e5_m_s": 12.5, "ballistic_conductance_1e15_S_m2": {"(001)": 0.807, "(100)": 0.619, "(110)": 0.529, "(101)": 0.645, "(111)": 0.623}}, "HSE06": {"rho_lambda_1e-16_ohm_m2": {"along a": 14.7, "along c": 8.56, "mean": 11.9}, "mean_speed_1e5_m_s": 14.1, "ballistic_conductance_1e15_S_m2": {"(001)": 0.809, "(100)": 0.602, "(110)": 0.511, "(101)": 0.634, "(111)": 0.61}}, "r²SCAN with spin–orbit coupling": {"rho_lambda_1e-16_ohm_m2": {"along a": 14.7, "along c": 8.51, "mean": 11.8}, "mean_speed_1e5_m_s": 12.3, "ballistic_conductance_1e15_S_m2": {"(001)": 0.814, "(100)": 0.604, "(110)": 0.515, "(101)": 0.633, "(111)": 0.611}}}, "at_0_K": {"Hall_coefficient_1e-10_m3_C": {"r²SCAN": {"equal_mean_free_paths": {"field along a": -0.446, "field along c": 0.857, "mean": -0.011}, "equal_relaxation_times": {"field along a": -0.414, "field along c": 0.915, "mean": 0.029}}}, "largest_change_of_a_component_with_finer_meshes_and_sheets_in_r²SCAN": {"equal_mean_free_paths": {"1e-10_m3_C": 0.001, "percent_of_the_largest_component": 0.1}, "equal_relaxation_times": {"1e-10_m3_C": 0.001, "percent_of_the_largest_component": 0.1}}}, "copper_calculated_likewise": {"Hall_coefficient_at_295_K_1e-10_m3_C": {"with_the_phonons'_scattering": {"r²SCAN": -0.399, "PBEsol": -0.389, "RPBE": -0.477}, "equal_mean_free_paths": {"r²SCAN": -0.357, "PBEsol": -0.358, "LAK": -0.35, "HSE06": -0.375}, "equal_relaxation_times": {"r²SCAN": -0.452, "PBEsol": -0.453, "LAK": -0.444, "HSE06": -0.472}}, "transverse_magnetoresistance_at_100_T_nm_percent": {"r²SCAN": 0.027, "PBEsol": 0.027, "LAK": 0.027, "HSE06": 0.028}}, "structure_in_r²SCAN": {"conventional_cell": {"lengths_A": [3.0371, 3.0371, 3.6675], "angles_deg": [90.0, 90.0, 90.0]}, "primitive_vectors_A": [[3.0371, 0.0, 0.0], [0.0, 3.0371, 0.0], [0.0, 0.0, 3.6675]], "fractional_sites": [["Pd", 0.0, 0.0, 0.0], ["Cd", 0.5, 0.5, 0.5]]}, "notes_on_the_results": {"doubts": ["The mean Hall coefficient's sign depends on the scattering: r²SCAN's for equal paths is the opposite of that for the phonons' own scattering in PBEsol, and so may be wrong.", "In r²SCAN its bands' parts of the mean Hall coefficient for equal paths nearly cancel, so unequal scattering could change even its sign."]}, "run_times": ["r²SCAN relaxation of the crystal, with a search for lower electronic states, in our DFT code (2 atoms): 39 s on 32 vCPUs (AMD EPYC 9755).", "r²SCAN Fermi sheets at 295 K, with their orbits in a magnetic field, in our DFT code (2 atoms): 71 s on 16 vCPUs (Intel Xeon).", "r²SCAN Fermi sheets at 0 K, with their orbits in a magnetic field, in our DFT code, 2 runs (2 atoms): 12 to 27 s each on 16 vCPUs (Intel Xeon).", "PBEsol Fermi sheets at 295 K, with their orbits in a magnetic field, in our DFT code (2 atoms): 40 s on 16 vCPUs (AMD EPYC).", "LAK Fermi sheets at 295 K, with their orbits in a magnetic field, in our DFT code (2 atoms): 46 s on 16 vCPUs (AMD EPYC).", "HSE06 Fermi sheets at 295 K, with their orbits in a magnetic field, in our DFT code (2 atoms): 72 s on 16 vCPUs (Intel Xeon).", "r²SCAN with spin–orbit coupling Fermi sheets at 295 K, with their orbits in a magnetic field, in our DFT code (2 atoms): 80 s on 16 vCPUs (AMD EPYC 9755).", "r²SCAN phonons and their Hall coefficient, in our DFT code (2 atoms): 395 s on 32 vCPUs (AMD EPYC).", "PBEsol relaxation of the crystal, with a search for lower electronic states, in our DFT code (2 atoms): 24 s on 32 vCPUs (Intel Xeon).", "PBEsol phonons and their Hall coefficient, in our DFT code (2 atoms): 145 s on 32 vCPUs (AMD EPYC).", "RPBE relaxation of the crystal, with a search for lower electronic states, in our DFT code (2 atoms): 34 s on 32 vCPUs (Intel Xeon).", "RPBE phonons and their Hall coefficient, in our DFT code (2 atoms): 671 s on 32 vCPUs (Intel Xeon)."]}